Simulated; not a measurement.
{"formula": "Ac3Si2S8I", "space_group": "C2/c", "property": "point defect", "of": {"defect": "N on S's site", "site": ["S", "8f", 0.1515, 0.1042, 0.8459]}, "method": {"name": "r²SCAN+rVV10 supercell at one k-point, searched from several starting structures in PBEsol, corrected for its size, and set against HSE06's band edges", "program": "VASP 6.6.1, with our DFT code for the band edges and the permittivity, and pydefect 0.10.1 for the correction", "known_error": "Twenty-four acceptors' levels were 0.26 eV from measured ones on average, and mostly too deep, and localised holes were up to 0.8 eV too deep; formation energies were 0.5 eV off for Schottky and Frenkel pairs, nearly all in halides, and a like calculation of neutral oxygen vacancies was 0.8 eV off."}, "notes": ["The remaining notes are on the crystal's structure and ground state.", "The gap in r²SCAN+rVV10 is typically 20 to 30% too narrow, by our tests."], "caution": "Some of these results are doubtful; see the notes after them.", "structure": {"cell": {"a": 16.533, "b": 8.113, "c": 11.149, "beta": 98.15}, "sites": [["Ac", "4e", 0, 0.0891, 0.25], ["Ac", "8f", 0.1953, 0.3831, 0.6782], ["Si", "8f", 0.1599, 0.0374, 0.0304], ["S", "8f", 0.0702, 0.1467, 0.5416], ["S", "8f", 0.1457, 0.2379, 0.1461], ["S", "8f", 0.1515, 0.1042, 0.8459], ["S", "8f", 0.2223, 0.4313, 0.4146], ["I", "4e", 0, 0.5155, 0.25]], "relaxed_in": "r²SCAN+rVV10", "starting_structure": "a guess, made by putting other elements into another crystal's structure, and relaxing or resizing it with learned potentials"}, "values": {"host_band_gap_eV": 4.01, "stable_charges": [0, -1], "further_charges_may_be_stable": true, "transition_levels": [{"charges": "0/-1", "above_valence_band_eV": 0.81, "below_conduction_band_eV": 3.19, "kind": "hole localised at the defect"}], "formation_energy_with_fermi_level_at_valence_band_top_eV": {"0": 2.94, "-1": 3.75}, "formation_energy_with_fermi_level_in_mid_gap_eV": 1.75, "growth_for_these_energies": {"favours_the_defect": "most", "chemical_potentials_from_elements_at_0_K_eV": {"N": -1.04, "S": -0.64}, "in_equilibrium_with": ["I₂ gas at 1000 K and 1 bar", "solid Ac₂S₃ (structure by analogy)", "solid Si₃N₄ from the Materials Project", "solid Ac₂SiS₅ (structure by analogy)"]}, "unpaired_electrons": {"0": 1, "-1": 0}, "capture_of_a_carrier": {"charge_before": 0, "captures": "electron", "zero_phonon_line_eV": 3.19, "relaxation_energy_eV": 0.83, "mean_phonon_energy_meV": 36, "huang_rhys_factor": 23.2, "classical_barrier_to_nonradiative_capture_eV": 1.68, "emission_peak_if_radiative_eV": 2.36, "emission_width_at_300_K_eV": 0.52}}, "ground_state": {"method": "r²SCAN+rVV10", "program": "our DFT code", "energy_above_hull_meV_per_atom": 0, "magnetic_order": "none"}, "notes_on_the_results": {"notes": ["Charges from +1 to −1 were calculated, in a supercell of 84 atoms whose images lie 11.1 Å apart. There, at one mean-value k-point, away from Γ, VASP relaxed ten defect structures with PBEsol, and then, with r²SCAN+rVV10, the best at each charge that the defect held. A relaxation stops, often at its first step in the second functional, once it is predicted to gain under 4 meV more in the first or 8 meV in the second, and that gain is counted. One that runs out of steps may have up to 50 meV left. The size correction (after Kumagai and Oba) uses a static permittivity of 10.8 to 12.1 by axis. Of three sites it is on the one that is lowest at a charge of −1, by 0.12 and 0.56 eV in PBEsol. Its other charges were started only there, and on another site its levels may differ. Of the four sites that S has, only three were calculated.", "Aligned by the mean electrostatic potential, HSE06's valence-band top lies 0.41 eV below r²SCAN+rVV10's, and its conduction-band bottom 0.14 eV above r²SCAN+rVV10's, whose gap is 3.46 eV with the supercell's settings. These values leave out spin–orbit coupling, which narrows the ground state's gap by 0.08 eV. Unless it is said below, a deep level stays put while those edges move, so its depth changes by that edge's shift.", "At the level (0/−1) the hole is localised on a single N (one with 3 Ac and 1 Si neighbours). Its energy is taken from the orbital that it empties, in the distorted cell with that orbital filled, since r²SCAN would spread it out, and moves with the valence-band top from r²SCAN to HSE06. It isn't known whether the defect can turn positive, since no starting structure put a second hole into the first one's distortion.", "At a charge of −1, it has 1 Si at 1.69 Å and 1 Ac at 2.69 Å, where S had 1 Si at 2.11 Å and 1 Ac at 3.02 Å, and lies 0.3 Å off the site. At a charge of 0 the defect has the localised hole. 65% of its orbital is on one N, with 13% in all on two S nearby. The N's bond to Si, of 1.69 Å, lengthens by 0.03 Å, and its 3 bonds to Ac, of 2.67 to 2.76 Å, lengthen by between 0.09 and 0.44 Å.", "At a charge of 0 the defect can capture an electron from the conduction-band bottom, which frees 3.19 eV. The atoms then move, by 6.7 amu^½ Å in mass-weighted distance, and give 0.83 eV to phonons, so the emission peaks at 2.36 eV. Of that relaxation, 0.18 eV is the correction for the cell's size, mostly for the ions' polarisation beyond it. The motion and its forces are only those within the cell. By the forces that set off that motion, the phonons' mean energy is 36 meV, and so the Huang–Rhys factor is 23. That makes the band 0.41 eV wide at half its height in the cold, and 0.52 eV at 300 K. The two states' parabolas cross 1.7 eV up, which is the classical barrier to capture without light. Any error in HSE06's gap passes into these energies. Stiff modes rule the phonons' mean energy, so the Huang–Rhys factor is a lower bound. In our tests in GaN, this method's emission peaks were 0.15 to 0.9 eV too low.", "By this method a hole also traps itself in the perfect crystal, by 0.39 eV, so no more than the rest of its depth binds it to the defect.", "I₂ and N₂ are taken as no richer than at 1000 K and 1 bar, and all else is at 0 K. With the Fermi level less than 0.25 eV below the conduction-band bottom its energy is below zero, so it would form until it had pushed the Fermi level back.", "Only the nearest neighbours are listed, so longer bonds may be left out. HSE06 often makes so wide a gap too narrow, by a few tenths of an eV or, in the widest, by over 2 eV, so levels may lie further from one edge or both than is given, and one just inside the true gap may be missed. The edges' error also passes into the formation energies of charged states, and of those with a shallow or localised carrier."]}, "run_times": {"this_property": ["Our DFT code, r²SCAN single point (28 atoms, 18 k-points): 1.7 min on 4 vCPUs (Intel Xeon).", "Our DFT code, r²SCAN single point (28 atoms, 64 k-points): 20 s on 16 vCPUs (AMD EPYC).", "Our DFT code, r²SCAN single point with band energies, 4 runs (28 atoms): from 19 s (18 k-points, bands at 24 k-points) to 1.9 min (18 k-points, bands at 50 k-points) on 16 vCPUs, summing to 3.4 min.", "Our DFT code, HSE06 single point with band energies (28 atoms, 9 k-points, bands at 1 k-point): 5.7 min on 32 vCPUs (Intel Xeon).", "Our DFT code, r²SCAN DFPT Γ-point phonons, permittivity and Born charges with their ground state (28 atoms, 18 k-points, 144-point k-mesh for the field's response in a reduced basis): 85 min on 16 vCPUs (Intel Xeon).", "pydefect, finite-size charge corrections, 18 runs: 2 to 5 s each on 4 vCPUs, summing to 53 s.", "Its runs, timed or not, include those on the perfect crystal, and any on an element, but not those behind its hull of competing phases."]}}